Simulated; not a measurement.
{"formula": "TlPbAlF6", "space_group": "Imma", "property": "spin–orbit splittings at the band edges", "method": {"name": "r²SCAN with spin–orbit coupling", "program": "dft", "known_error": "In our tests on 11 semiconductors with no atom heavier than tellurium, r²SCAN's split-off energies were typically 5% under the measured ones (in Carrier and Wei, arXiv:cond-mat/0403409), while its gaps are usually too narrow, and its spin splittings have had only one test against measurement (Sakano et al., arXiv:1205.3005)."}, "notes": ["The bands, and so the gap, were made self-consistent with spin–orbit coupling, with no atom moved.", "The crystal has an inversion, which with time reversal keeps every level twofold, so no band's spins are split.", "Coordinates of k are in the reciprocal axes of the conventional cell.", "The remaining notes are on the crystal's structure and ground state.", "Without spin–orbit coupling, the gap in r²SCAN of a halide of Tl or Pb is typically about 10% too narrow.", "With spin–orbit coupling a gap in r²SCAN is usually too narrow, so it needn't be nearer the real one than the gap without."], "values": {"r²SCAN_gap_without_the_coupling_eV": 4.7, "r²SCAN_gap_with_the_coupling_eV": 4.34, "valence_top_at": "near k = (0.73, 0, 0.02)", "conduction_bottom_at": "zone-boundary point k = (0, 0, 1)", "valence_spin_splitting_meV": 0, "valence_spin_splitting_coefficient_α_eV_Å": 0, "conduction_spin_splitting_meV": 0, "conduction_spin_splitting_coefficient_α_eV_Å": 0}, "structure": {"cell": {"a": 7.23, "b": 8.09, "c": 9.943}, "sites": [["Tl", "4e", 0, 0.25, 0.5916], ["Pb", "4a", 0, 0, 0], ["Al", "4c", 0.25, 0.25, 0.25], ["F", "4e", 0, 0.25, 0.2046], ["F", "4e", 0, 0.25, 0.869], ["F", "16j", 0.2144, 0.0942, 0.3749]], "relaxed_in": "r²SCAN", "starting_structure": "a calculated one from the Alexandria database"}, "ground_state": {"method": "r²SCAN", "program": "dft", "energy_above_hull_meV_per_atom": 26, "magnetic_order": "none"}, "notes_on_the_results": {"notes": ["Without the coupling, neither edge is a threefold level that lies clear of the other bands, so no split-off energy is given."]}, "run_times": {"this_property": ["r²SCAN+SOC single point with band energies (18 atoms, 45 k-points, with a search for the band edges over many further k-points): 12 s on 16 vCPUs (AMD EPYC)."]}}